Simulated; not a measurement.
{"step": "SiH2I2* → SiH2I* + I*", "face": "C54-TiSi₂(111)", "about": "Part of a network of reactions for the thermal atomic layer deposition of TiSi2 on itself. The slab was cut from the crystal at rev-vdW-DF2's lattice (a = 4.805, b = 8.267, c = 8.541 Å), and is 6.9 Å thick, with its lowest 42% of atoms held and Si outermost. In rev-vdW-DF2 it had the lowest surface energy of 26 endings of 9 low-index faces that aren't polar, each in its smallest cell, at chemical potentials midway between those of the film's equilibria with its two neighbouring solids. In rev-vdW-DF2's tests of this slab with Cl, CO and an adatom, a finer k-mesh than the energies' moved an energy of adsorption by up to 0.01 eV (1.1%), a wider cell (where the site was the same) by 0.006 eV (0.5%), and more held layers by 0.04 eV (3.5%), where the percentages are of those energies' mean size. The film is taken to be this form of the crystal, though it may grow in another, or be amorphous.", "method": "Plane-wave PAW DFT in our DFT code. rev-vdW-DF2 made the structures and vibrations, from starts that learned potentials proposed, and r²SCAN+rVV10, optB88-vdW and RPBE are single points on those structures. optB88-vdW is close kin to rev-vdW-DF2, so their agreement shows little, and RPBE has no dispersion, so it binds large fragments too weakly. A star marks what is adsorbed. Each fragment is alone in its cell on a clean face, where a film that grows is crowded and rough. Energies are electronic, with no zero-point energy unless they say so. The slab is Ti24Si48, with its lowest 30 atoms held, in a cell of 1.36 nm² by 25 Å, with a dipole correction. Its k-mesh is 2×2 shifted for structures and 3×3 for energies, which are extrapolated from a Gaussian smearing of 0.2 eV. Each energy had a search for lower electronic states. rev-vdW-DF2's also tested for a magnet, and the other methods have spin only where it found one. Wavenumbers are with the slab held still, so by the reduced mass the stretch of a bond to one of its atoms is too low, by up to about half where that atom is much the lighter. Reactants and products are each at their lowest found, and apart, from runs that aren't among those timed here. For a metal complex that any cycle doses, a whole silane, H2, O2, O3 and N2O, that is only among the forms in which it lands from the gas. Free molecules and solids were relaxed in rev-vdW-DF2 too, in cells and meshes of their own, and each method has one cutoff for them and the slab. Atoms count as bonded within 1.22 times the sum of their covalent radii plus 0.1 Å, and hollows of different stacking aren't told apart.", "search": "The learned potential PET-MAD began 18 scans and 40 guesses with the bonds half made, and refined the lowest. Another learned potential climbed from 32 copies of the lowest tops. DFT tried 4 of the lowest paths, and a lower one may exist. Moves between sites and conformers are taken to be faster than the step. One calculator jumped between all these structures, which is the likely cause of any warning on its trajectory's energy.", "known_errors": ["Against 15 barriers of small molecules on Ru, Rh, Ir and NiAl, derived from measurements (three are those of functionals that match molecular beams, one of them RPBE), the mean absolute error was 0.41 eV (46% of the mean size) in rev-vdW-DF2, 0.50 (55%) in r²SCAN+rVV10, 0.35 (39%) in optB88-vdW and 0.16 (18%) in RPBE. On average rev-vdW-DF2 put the 7 from the gas 0.56 eV (77%) too low, the 5 splittings on the surface 0.29 eV (31%) too low and the 3 recombinations 0.28 eV (22%) too high. In rev-vdW-DF2, 29 differences between them of over 0.2 eV (0.87 on average) were 58% off, and 86% had the right sign. So rev-vdW-DF2 missed our pass mark (0.2 eV and 25%, with differences under 50% off and 85% right in sign). RPBE met it. Trends between faces are barely tested. No measured case had a halogen, a precursor or a large ligand, or was on Mo or a silicide.", "A random 162 steps were searched again on PET-MAD alone, about three times as hard and from another seed. In rev-vdW-DF2 its top was over 0.1 eV lower (about 14% of a typical barrier) in 24, and that much higher in 11. Only 10 of the lower ones were converged saddles that lead to the products, and those were at most 0.5 eV lower.", "As a test of the program alone, VASP made r²SCAN+rVV10 single points on the same structures for 1099 steps of smaller fragments without spin. Its barriers differed from our DFT code's by a mean 0.004 eV (0.6% of their mean size), and by at most 0.03."], "outcome": "The top is a saddle that was converged on DFT's forces, with a negative curvature along its mode. DFT relaxations from its two sides gave the structures before and after it. Those could stop at 0.05 eV/Å, so either may be a shelf and no true minimum.", "top_above_the_reactants_eV": {"r²SCAN+rVV10": 0.41, "optB88-vdW": 0.41, "RPBE": 0.25}, "top_above_the_free_molecule_eV": {"r²SCAN+rVV10": -0.09, "optB88-vdW": -0.17, "RPBE": 0.59, "signs": "differ, but only by RPBE's"}, "reaction_energy_eV": {"rev-vdW-DF2": -0.97, "r²SCAN+rVV10": -0.92, "optB88-vdW": -0.87, "RPBE": -0.84, "range": "0.13 eV, 14% of their mean size (0.10 eV without RPBE)", "signs": "agree"}, "rates": {"about": "By transition-state theory, at kT/h over the highest in free energy of the top and the two sides, with no tunnelling, diffusion or count of equivalent paths. Where two fragments meet, a constant is per site, and is to be multiplied by both coverages. The adsorbate's atoms vibrate harmonically on a rigid slab, with imaginary modes and those under 50 cm⁻¹ raised to that, which understates the entropy of what is loosely bound.", "°C": [200, 300, 400], "forward": {"rev-vdW-DF2_zero_point_change_to_the_top_eV": -0.03, "rev-vdW-DF2_prefactor_over_the_top_at_300_°C_per_s": "3.3e+12", "log10_rate_constant_per_s": {"rev-vdW-DF2": [9.0, 9.6, 10.1], "r²SCAN+rVV10": [8.4, 9.1, 9.7], "optB88-vdW": [8.4, 9.2, 9.7], "RPBE": [10.2, 10.6, 10.9], "range": [1.8, 1.5, 1.2], "range_without_RPBE": [0.6, 0.5, 0.4]}}, "backward": {"rev-vdW-DF2_zero_point_change_to_the_top_eV": -0.01, "rev-vdW-DF2_prefactor_over_the_top_at_300_°C_per_s": "3.9e+12", "log10_rate_constant_per_s": {"rev-vdW-DF2": [-1.4, 1.0, 2.8], "r²SCAN+rVV10": [-1.6, 0.9, 2.7], "optB88-vdW": [-1.0, 1.4, 3.1], "RPBE": [1.1, 3.1, 4.5], "range": [2.7, 2.2, 1.8], "range_without_RPBE": [0.6, 0.5, 0.4]}}, "from_the_gas": {"about": "Of an ideal gas that is trapped at every collision, and then either leaves or takes this step, on 15 sites a nm².", "collisions_per_site_and_s_at_10_Pa": [4800.0, 4400.0, 4000.0], "log10_chance_per_collision": {"rev-vdW-DF2": [-2.8, -2.9, -3.0], "r²SCAN+rVV10": [-3.6, -3.6, -3.6], "optB88-vdW": [-2.7, -2.9, -2.9], "RPBE": [-10.8, -9.5, -8.6], "range": [8.1, 6.6, 5.7], "range_without_RPBE": [0.9, 0.7, 0.7]}}}, "in_rev-vdW-DF2": {"apart": {"SiH2I2*": "I to 1 Ti", "I*": "I to 1 Si and 1 Ti", "SiH2I*": "Si to 1 Si and 1 Ti; I to 1 Si"}, "along_the_path": {"before": {"eV_against_the_top_on_the_structures_mesh": -0.34, "parting_Si2–I5_Å": 2.51, "bonded": "I to 1 Ti"}, "top": {"eV_against_the_top_on_the_structures_mesh": 0.0, "parting_Si2–I5_Å": 2.8, "bonded": "Si to 1 Si; I to 1 Ti"}, "after": {"eV_against_the_top_on_the_structures_mesh": -1.14, "parting_Si2–I5_Å": 4.54, "bonded": "Si to 1 Si and 1 Ti; H to 1 Ti; I to 1 Si and 1 Ti"}}, "at_the_top": {"bonds_to_the_slab_Å": {"Si2–Si(s)": [2.68], "I5–Ti(s)": [2.89]}, "own_bonds_Å": {"I1–Si2": 2.52, "Si2–H3": 1.49, "Si2–H4": 1.5, "Si2–I5": 2.8}, "bader_charge_e": -0.21, "bader_charges_e": {"I1": -0.49, "Si2": 1.82, "H3": -0.62, "H4": -0.62, "I5": -0.3}, "work_function_eV": {"clean": 4.68, "with_it": 5.1}, "d_band_centre_of_the_bonded_atoms_when_clean_eV": 1.13, "largest_move_of_a_slab_atom_Å": 0.11, "wavenumbers_cm-1": "86i 7 23 34 52 71 102 126 281 314 686 722 781 2088 2140", "structure_Å": "I1 0.00 0.00 5.11; Si2 0.23 0.59 2.66; H3 1.69 0.40 2.43; H4 -0.22 2.02 2.72; I5 -1.32 -1.64 1.99; Si(s) -0.20 0.65 0.02; Ti(s) -1.44 -1.53 -0.89"}}, "notes": ["SiH2I2* is taken as it lands from the gas, with no full bond from its Si to the slab. A form with one may be much lower, and may be the one in which it lands on another face.", "In RPBE the reactant lies above the free molecule at this structure, so that method's rates here mean little."], "doubts": ["Some of these results are doubtful; see the notes after them."], "notes_on_the_results": {"doubts": ["SiH2I2* has a pose 0.46 eV lower in rev-vdW-DF2 that counts as broken, though its Si–H distance is only 2.06 Å, so its energy depends on where a bond is taken to end.", "On PET-MAD the molecule broke as it landed in 17 of 112 tries, so it probably also has a faster way to split than this one."]}, "run_times": ["a search for a fragment's poses with the learned potential PET-MAD (77 atoms): 744 s on 16 vCPUs (AMD EPYC).", "a search for a step's saddles with the learned potential PET-MAD (77 atoms): 1,220 s on 16 vCPUs (AMD EPYC).", "rev-vdW-DF2 search for a saddle and its ends in our DFT code, with the learned potential PET-MAD choosing the steps, 2 runs (77 atoms): 664 to 1,209 s each on 16 vCPUs (AMD EPYC).", "rev-vdW-DF2 relaxation of a slab in our DFT code (72 atoms): 25 s on 16 vCPUs (AMD EPYC).", "rev-vdW-DF2 single point on a slab in our DFT code, with a search for lower electronic states, 3 runs (72 to 77 atoms): 14 to 272 s each on 16 vCPUs (AMD EPYC, Intel Xeon).", "r²SCAN+rVV10 single point on a slab in our DFT code, with a search for lower electronic states, 2 runs (72 to 77 atoms): 85 to 144 s each on 16 vCPUs (AMD EPYC).", "optB88-vdW single point on a slab in our DFT code, with a search for lower electronic states, 2 runs (72 to 77 atoms): 27 to 53 s each on 16 vCPUs (AMD EPYC).", "RPBE single point on a slab in our DFT code, with a search for lower electronic states, 2 runs (72 to 77 atoms): 19 to 28 s each on 16 vCPUs (AMD EPYC).", "searches for saddles and their ends with a learned potential, and not DFT (77 atoms): 21 s on one shared H100.", "rev-vdW-DF2 force constants of an adsorbate by finite differences in our DFT code (77 atoms): 394 s on 16 vCPUs (AMD EPYC)."]}